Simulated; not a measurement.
{"material": "amorphous SiO₂/largely crystalline HfO₂ with an oxide layer of 50% Nb and 50% Ti", "family": "dipole layers between amorphous silica and largely crystalline hafnia", "design": {"dopant": "Nb", "codopant": "Ti", "share": 50}, "added_cations_1e14_per_cm2": {"Nb": 3.63, "Ti": 3.63}, "method": "Learned potentials made this structure. NEP89 quenched the two films, and PET-MAD relaxed them, and then, with every mass set to 25 u, melted the middle of the stack at 5000 K, held it at 3200 K for 4.5 ps, cooled it to 1400 K in 9 ps and then to 100 K, and relaxed it. r²SCAN at 500 eV (PAW, Γ point, dipole correction) then relaxed it for up to 12 steps, towards 0.12 eV/Å. Atoms tagged 0 stayed where the potentials put them, and those tagged 2 moved as one body. The undoped stacks' and crystalline oxides' values were calculated beforehand in the DFT code, with the same PAW files. A threshold shift is the vacuum step of a blank, which is the same stack with a layer of HfO₂, less this stack's.", "check_against_measurements": "This method missed its check: for six elements, differences between mean shifts were 0.32 V off, where 0.25 was allowed and predicting no change gives 0.44. That supports a large change's direction, and not its size. The other quantities are unchecked. No measured shift was compared for Nb. Measured with Ti alone, in other stacks: about +0.25 V for 1 nm of its oxide (Maeng et al., Applied Physics Letters 96, 082905, 2010).", "limits": "There is no silicon channel, gate metal or fixed charge, and the layer was put at the interface by hand. The potentials have no explicit long-range electrostatics. PET-MAD's energies favour large dipoles more than r²SCAN's do, so it probably exaggerates differences between layers. The slab's free faces can set its gap. The melt's height is fixed by an assumed volume for each oxide, which the added thickness mostly repeats.", "note": "This is one small glass. Its step scatters from glass to glass by 0.6 to 1.2 V, depending on the layer, so only the mean of many is a prediction. A state's shares are as the DFT code divides it among the atoms, and another division would give other shares.", "zero_of_the_shifts": "The blank only adds HfO₂ to HfO₂, which should shift nothing, yet its vacuum step lies 0.26 ± 0.05 V from that of the stack with no layer, for an unknown cause. So the zero of these shifts is unsure by about that much, and those from the blank were mostly more negative than the measured ones. This layer's mean shift is negative from the blank and positive from the stack with no layer, so the calculation doesn't show which way it moves a threshold.", "threshold_shift_of_all_cells_V": {"mean": -0.101, "standard_error": 0.06, "cells": 127, "mean_from_the_stack_with_no_layer": 0.162}, "r2SCAN": {"vacuum_step_hafnia_less_silica_eV": -1.116, "slab_gap_eV": 3.021, "highest_filled_state_shares": {"Si": 0.0, "O": 0.94, "Hf": 0.06, "Ti": 0.0, "Nb": 0.0}, "lowest_empty_state_shares": {"Si": 0.01, "O": 0.26, "Hf": 0.03, "Ti": 0.55, "Nb": 0.15}, "threshold_shift_V": -0.859, "largest_force_left_eV_per_angstrom": 0.102, "dopants": {"Nb": {"effective_coordination_number": 4.31, "oxygen_bond_angstrom": 1.898, "share_of_its_oxygens_on_Si": 0.25, "share_of_its_oxygens_on_Hf": 0.62}, "Ti": {"effective_coordination_number": 4.25, "oxygen_bond_angstrom": 1.875, "share_of_its_oxygens_on_Si": 0.28, "share_of_its_oxygens_on_Hf": 0.72}}, "Si_O_Si_bridges": 43, "oxygens_on_one_Si": 11, "O_O_bonds": 0}, "structure_from_the_learned_potentials": {"cell_angstrom": [10.5, 10.5, 29.0], "elements": "Si Si O O O Si O Si Si O O Si O O Si O O O O O O Si O O Si Si Si Si O O O Si O O O O Si O Si O O O O O Si O O O Si O O Si O Si O O Si O O O Si O Si O O O O O Si O Si O O O O Hf O Hf O Hf O O Hf O Hf Hf O O Hf O O O Hf O Hf O Hf O O O Hf O Hf O Hf Hf O Hf O O O O O O O O O O O O Hf O O O O Hf Hf O O Hf O O O Hf Hf Hf O Hf O O Hf O O O Ti O O Nb Nb Ti Ti O Ti O O Nb O O O O O O O O O Nb O O O O", "tags": "01101100010001111011011010111101100111011111110010010011101000001100010021211111222212222112121221111122111221211121212122121212122221222111221111111111111111111111111111", "positions_angstrom": [[5.265, 9.789, 6.062], [7.552, 5.734, 9.077], [2.425, 5.069, 12.619], [4.364, 3.748, 6.467], [8.569, 5.15, 10.189], [1.09, 4.172, 12.797], [2.082, 4.79, 7.118], [4.171, 7.804, 8.076], [0.012, 1.104, 6.789], [6.046, 8.261, 11.926], [4.382, 6.175, 7.795], [0.307, 8.926, 5.798], [2.952, 1.602, 7.272], [9.37, 1.51, 11.938], [10.008, 7.927, 10.887], [7.563, 10.288, 11.213], [0.366, 4.133, 17.519], [5.263, 8.869, 7.44], [7.904, 9.391, 13.653], [0.58, 8.782, 11.686], [6.665, 4.502, 8.588], [4.598, 8.555, 11.187], [1.8, 2.936, 9.002], [0.81, 10.486, 5.901], [10.315, 1.615, 13.276], [8.231, 9.89, 6.035], [3.343, 6.477, 12.828], [7.53, 8.949, 12.136], [0.24, 6.558, 10.371], [6.826, 1.94, 12.647], [0.596, 0.721, 8.287], [6.289, 6.153, 13.906], [2.388, 0.172, 12.447], [3.448, 6.298, 5.426], [4.139, 8.991, 5.136], [8.639, 7.801, 11.78], [3.343, 0.626, 11.281], [7.411, 2.197, 10.094], [2.056, 1.378, 8.605], [3.39, 8.126, 12.24], [9.386, 8.521, 9.521], [4.644, 10.176, 11.19], [6.433, 6.487, 9.984], [3.944, 2.073, 11.739], [10.176, 5.058, 10.132], [6.719, 5.632, 12.463], [1.498, 8.148, 5.007], [10.365, 4.466, 8.594], [7.824, 1.37, 11.457], [6.758, 9.815, 5.376], [2.825, 8.132, 7.217], [6.266, 3.183, 9.458], [8.307, 6.558, 7.887], [2.994, 7.885, 5.61], [4.195, 8.109, 9.666], [2.727, 0.593, 9.802], [5.765, 5.542, 11.145], [8.932, 0.849, 6.426], [9.248, 9.559, 16.266], [9.318, 9.075, 5.108], [3.603, 5.219, 6.687], [0.397, 2.699, 6.679], [4.455, 2.186, 7.074], [5.073, 0.924, 6.237], [5.625, 3.959, 10.757], [0.194, 4.271, 11.434], [5.297, 2.321, 8.473], [10.45, 8.149, 7.216], [1.056, 3.74, 7.788], [4.319, 6.106, 11.49], [9.045, 8.014, 8.046], [8.076, 9.159, 7.468], [1.974, 5.639, 23.934], [1.778, 7.438, 16.735], [8.97, 5.639, 23.93], [0.945, 6.443, 15.337], [5.272, 6.317, 16.722], [3.741, 5.665, 19.923], [9.541, 1.78, 16.946], [6.978, 0.462, 19.857], [8.963, 2.83, 23.99], [1.969, 0.388, 23.94], [0.221, 1.68, 23.568], [0.225, 0.427, 21.984], [8.941, 3.399, 18.379], [8.976, 9.518, 22.47], [8.975, 0.39, 23.941], [0.22, 3.153, 22.181], [3.722, 6.929, 23.566], [2.256, 1.67, 19.674], [8.285, 7.49, 20.158], [5.472, 8.079, 23.993], [7.205, 5.842, 19.882], [5.467, 0.388, 23.926], [1.774, 8.414, 18.389], [7.23, 0.422, 21.983], [1.973, 4.266, 22.462], [7.387, 2.109, 18.701], [5.138, 3.384, 16.573], [2.392, 9.914, 15.445], [5.512, 3.155, 18.554], [5.42, 9.719, 20.376], [8.967, 4.264, 22.464], [7.208, 5.675, 21.984], [1.749, 3.407, 18.813], [3.775, 0.287, 19.68], [4.645, 1.012, 14.588], [5.465, 4.268, 22.466], [1.974, 2.831, 23.99], [7.53, 7.205, 17.729], [1.972, 8.081, 23.992], [0.871, 10.44, 17.904], [1.973, 9.71, 20.264], [9.456, 2.434, 14.386], [7.226, 8.399, 22.181], [1.995, 4.489, 20.375], [5.467, 5.637, 23.944], [8.982, 10.181, 20.016], [3.71, 0.42, 21.978], [10.383, 2.422, 19.449], [5.473, 9.51, 22.463], [5.464, 2.829, 23.99], [4.144, 1.174, 17.688], [3.723, 8.395, 22.173], [10.492, 8.054, 14.314], [3.717, 1.679, 23.56], [1.56, 9.149, 13.368], [3.719, 3.143, 22.165], [5.259, 1.698, 19.941], [7.221, 6.928, 23.568], [0.225, 8.399, 22.171], [0.226, 5.676, 21.979], [7.214, 3.149, 22.171], [0.423, 0.563, 19.841], [0.225, 6.932, 23.562], [1.974, 9.517, 22.464], [3.726, 5.672, 21.982], [5.567, 8.136, 17.817], [1.25, 2.055, 15.892], [5.225, 9.18, 16.064], [7.218, 1.682, 23.562], [8.977, 8.079, 23.993], [5.568, 4.439, 20.285], [7.068, 4.677, 18.125], [8.655, 8.508, 18.786], [6.556, 4.903, 14.949], [2.504, 7.038, 19.508], [4.44, 4.871, 15.744], [5.054, 2.218, 13.237], [0.099, 0.508, 16.29], [10.439, 3.251, 15.713], [5.367, 6.898, 19.443], [8.831, 8.436, 14.946], [4.524, 3.759, 13.982], [1.145, 2.548, 12.953], [3.978, 0.02, 16.152], [6.97, 9.582, 18.367], [9.343, 6.598, 15.934], [8.714, 4.472, 20.127], [8.696, 4.164, 16.395], [0.421, 4.662, 14.265], [10.34, 8.104, 18.655], [0.21, 0.216, 14.041], [4.641, 6.356, 13.999], [3.642, 4.188, 18.47], [7.677, 5.731, 16.366], [2.648, 5.082, 15.788], [3.758, 9.237, 18.18], [2.206, 7.149, 13.917], [7.212, 7.185, 14.767]]}, "structure_after_r2SCAN": {"cell_angstrom": [10.5, 10.5, 29.0], "elements": "Si Si O O O Si O Si Si O O Si O O Si O O O O O O Si O O Si Si Si Si O O O Si O O O O Si O Si O O O O O Si O O O Si O O Si O Si O O Si O O O Si O Si O O O O O Si O Si O O O O Hf O Hf O Hf O O Hf O Hf Hf O O Hf O O O Hf O Hf O Hf O O O Hf O Hf O Hf Hf O Hf O O O O O O O O O O O O Hf O O O O Hf Hf O O Hf O O O Hf Hf Hf O Hf O O Hf O O O Ti O O Nb Nb Ti Ti O Ti O O Nb O O O O O O O O O Nb O O O O", "tags": "01101100010001111011011010111101100111011111110010010011101000001100010021211111222212222112121221111122111221211121212122121212122221222111221111111111111111111111111111", "positions_angstrom": [[5.265, 9.789, 6.062], [7.51, 5.756, 9.078], [2.267, 4.951, 12.573], [4.364, 3.748, 6.467], [8.522, 5.17, 10.187], [0.927, 4.067, 12.767], [2.082, 4.79, 7.118], [4.171, 7.804, 8.076], [0.012, 1.104, 6.789], [5.906, 8.188, 11.902], [4.382, 6.175, 7.795], [0.307, 8.926, 5.798], [2.952, 1.602, 7.272], [9.253, 1.389, 11.912], [9.909, 7.878, 10.899], [7.425, 10.222, 11.136], [-0.047, 4.003, 17.496], [5.263, 8.869, 7.44], [7.704, 9.318, 13.584], [0.423, 8.787, 11.696], [6.665, 4.502, 8.588], [4.463, 8.522, 11.199], [1.803, 2.935, 9.001], [0.81, 10.486, 5.901], [10.165, 1.518, 13.259], [8.231, 9.89, 6.035], [3.14, 6.391, 12.75], [7.385, 8.883, 12.059], [0.19, 6.51, 10.454], [6.689, 1.859, 12.596], [0.596, 0.721, 8.287], [6.021, 6.086, 13.9], [2.203, 0.119, 12.418], [3.448, 6.298, 5.426], [4.139, 8.991, 5.136], [8.499, 7.735, 11.724], [3.208, 0.577, 11.3], [7.381, 2.184, 10.082], [2.056, 1.378, 8.605], [3.24, 8.056, 12.211], [9.364, 8.494, 9.522], [4.517, 10.136, 11.289], [6.35, 6.468, 9.974], [3.797, 2.03, 11.747], [10.121, 5.025, 10.127], [6.523, 5.603, 12.47], [1.498, 8.148, 5.007], [10.365, 4.466, 8.594], [7.707, 1.299, 11.424], [6.758, 9.815, 5.376], [2.825, 8.132, 7.217], [6.253, 3.186, 9.45], [8.307, 6.558, 7.887], [2.994, 7.885, 5.61], [4.126, 8.118, 9.658], [2.712, 0.555, 9.781], [5.625, 5.518, 11.107], [8.932, 0.849, 6.426], [8.909, 9.483, 16.152], [9.318, 9.075, 5.108], [3.603, 5.219, 6.687], [0.397, 2.699, 6.679], [4.455, 2.186, 7.074], [5.073, 0.924, 6.237], [5.544, 3.934, 10.72], [0.068, 4.141, 11.387], [5.297, 2.321, 8.473], [10.45, 8.149, 7.216], [1.056, 3.74, 7.788], [4.15, 6.032, 11.423], [9.045, 8.014, 8.046], [8.076, 9.159, 7.468], [1.523, 5.366, 23.841], [1.49, 7.384, 16.584], [8.518, 5.366, 23.838], [0.662, 6.358, 15.216], [4.838, 6.21, 16.709], [3.323, 5.38, 19.834], [9.155, 1.655, 16.842], [6.567, 0.223, 19.792], [8.512, 2.556, 23.897], [1.517, 0.115, 23.847], [-0.23, 1.407, 23.475], [-0.227, 0.154, 21.892], [8.501, 3.165, 18.28], [8.525, 9.244, 22.378], [8.523, 0.117, 23.849], [-0.231, 2.88, 22.089], [3.27, 6.655, 23.473], [1.83, 1.424, 19.598], [8.01, 7.13, 20.194], [5.02, 7.805, 23.9], [6.789, 5.57, 19.791], [5.016, 0.115, 23.834], [1.398, 8.227, 18.3], [6.778, 0.148, 21.891], [1.521, 3.993, 22.37], [6.971, 1.834, 18.591], [4.757, 3.236, 16.476], [2.292, 9.776, 15.314], [5.091, 2.865, 18.455], [4.996, 9.448, 20.261], [8.516, 3.991, 22.372], [6.756, 5.402, 21.891], [1.329, 3.153, 18.708], [3.375, 0.091, 19.641], [4.514, 0.914, 14.574], [5.013, 3.995, 22.374], [1.523, 2.557, 23.898], [7.155, 6.915, 17.802], [1.52, 7.808, 23.899], [0.465, 10.266, 17.81], [1.547, 9.461, 20.168], [9.267, 2.317, 14.348], [6.775, 8.126, 22.088], [1.571, 4.228, 20.276], [5.016, 5.363, 23.852], [8.572, 9.901, 20.008], [3.258, 0.146, 21.886], [9.953, 2.169, 19.336], [5.021, 9.237, 22.37], [5.013, 2.556, 23.898], [3.928, 1.033, 17.675], [3.272, 8.122, 22.08], [10.258, 7.99, 14.26], [3.265, 1.406, 23.467], [1.41, 9.083, 13.373], [3.268, 2.87, 22.073], [4.874, 1.462, 19.949], [6.77, 6.655, 23.475], [-0.227, 8.126, 22.078], [-0.225, 5.403, 21.886], [6.763, 2.876, 22.079], [0.0, 0.33, 19.768], [-0.227, 6.659, 23.469], [1.522, 9.243, 22.372], [3.275, 5.399, 21.889], [5.148, 7.941, 17.868], [0.969, 1.973, 16.012], [5.035, 9.043, 16.088], [6.766, 1.409, 23.469], [8.526, 7.805, 23.901], [5.141, 4.168, 20.178], [6.681, 4.424, 18.015], [8.278, 8.216, 18.865], [6.252, 4.831, 14.947], [2.15, 6.776, 19.301], [4.11, 4.755, 15.685], [4.92, 2.136, 13.228], [-0.27, 0.393, 16.222], [10.185, 3.172, 15.696], [4.97, 6.654, 19.442], [8.572, 8.324, 14.871], [4.338, 3.684, 13.903], [0.995, 2.451, 12.972], [3.822, -0.112, 16.09], [6.645, 9.295, 18.357], [9.067, 6.484, 15.874], [8.26, 4.166, 20.062], [8.37, 4.024, 16.303], [0.178, 4.562, 14.186], [9.951, 7.912, 18.5], [0.047, 0.14, 14.062], [4.38, 6.274, 13.959], [3.22, 3.917, 18.38], [7.409, 5.611, 16.335], [2.312, 4.965, 15.707], [3.37, 9.098, 18.084], [1.941, 7.04, 13.789], [6.926, 7.108, 14.783]]}, "run_times": ["melt and quench of 2 cells with the learned potential PET-MAD, 64 runs (170 atoms): 3,146 to 6,176 s each on 4 vCPUs (AMD EPYC, Intel Xeon).", "r²SCAN relaxation, 128 runs (170 atoms): 121 to 944 s each on 16 vCPUs (AMD EPYC, Intel Xeon).", "HSE06 single point, 4 runs (170 atoms): 525 to 1,645 s each on 16 vCPUs (AMD EPYC, Intel Xeon)."]}